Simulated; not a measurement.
{"formula": "ScMg2Rh", "space_group": "Cmcm", "property": "electric field gradients and quadrupole couplings", "method": {"name": "r²SCAN", "program": "dft", "known_error": "In our tests on 74 crystals, 83 quadrupole couplings of various elements lay typically 10% from the measured ones, and within 25% four times in five, though small ones can be far off."}, "notes": ["The gradients are for atoms at rest. Vzz is the tensor's principal value of largest size. A coupling is the size of eQVzz/h, for the isotope's tabulated quadrupole moment Q (Stone, IAEA, INDC(NDS)-0833, 2021)."], "caution": "Some of these results are doubtful; see the notes after them.", "values": {"sites": {"Sc": {"Vzz_1e21_V_per_m2": 4.36, "asymmetry": 0.5, "Vzz_axis": "along c", "isotope": "45Sc", "quadrupole_coupling_size_MHz": 23.2, "highest_NQR_line_MHz": 4.84}, "Mg": {"Vzz_1e21_V_per_m2": -1.35, "asymmetry": 0.87, "isotope": "25Mg", "quadrupole_coupling_size_MHz": 6.49, "highest_NQR_line_MHz": 1.75}, "Rh": {"Vzz_1e21_V_per_m2": -6.17, "asymmetry": 0.59}}}, "structure": {"cell": {"a": 3.911, "b": 9.452, "c": 8.493}, "sites": [["Sc", "4c", 0, 0.0627, 0.25], ["Mg", "8f", 0, 0.3506, 0.0582], ["Rh", "4c", 0, 0.7518, 0.25]], "relaxed_in": "r²SCAN", "starting_structure": "a calculated one from the Alexandria database"}, "ground_state": {"method": "r²SCAN", "program": "dft", "energy_above_hull_meV_per_atom": 99, "magnetic_order": "none"}, "notes_on_the_results": {"notes": ["At Mg and Rh, a coarser mesh of k-points may change the gradient by up to a quarter, or by 0.04 × 10²¹ V/m² where it is small.", "Where the asymmetry is near 1, Vzz's sign and axis say little."]}, "run_times": {"this_property": ["r²SCAN single point with electric field gradients, 2 runs (8 atoms): 15 s (1,176 k-points) and 16 s (2,520 k-points) on 16 vCPUs (Intel Xeon)."]}}